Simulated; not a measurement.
{"title": "an adsorbed PtBr taking Br from the terrace, and leaving as PtBr₂, on Pt(111) with 1 Br on the cell's terrace", "sort": "a metal adatom's uptake of a ligand, and its desorption", "process": "chemical etching, by neutral molecules or atoms in a vacuum, with no ions, light or solvent", "equation": "*PtBr + *Br → PtBr₂(g)", "notation": "A star marks an atom or group that is bound to the metal, and (g) one molecule in the gas. The adatom is written with every ligand that touches it, whether or not that also touches the terrace.", "surface": "Pt(111), with one Pt adatom as *PtBr, and 1 further Br on the terrace in each cell (0.9 per nm²). A learned potential relaxed 240 arrangements, and DFT 3 of the lowest that have just those ligands on the adatom, a further Br near it and a whole terrace. The lowest that kept those ligands and the terrace in DFT is used, and another form may be lower.", "series": [{"series": "A metal's adatom takes a ligand from the terrace and desorbs (the element that it takes: Br; the atoms of that element that it already has: 1; its other ligands, which are O atoms: 0; the atoms of that element on the cell's terrace: 1)", "what_changes": "the metal and its face", "here": "Pt on Pt(111)"}, {"series": "A metal's adatom takes a ligand from the terrace and desorbs (the metal and its face: Pt on Pt(111); the atoms of that element that it already has: 1; its other ligands, which are O atoms: 0; the atoms of that element on the cell's terrace: 1)", "what_changes": "the element that it takes", "here": "Br"}, {"series": "A metal's adatom takes a ligand from the terrace and desorbs (the metal and its face: Pt on Pt(111); the element that it takes: Br; its other ligands, which are O atoms: 0; the atoms of that element on the cell's terrace: 1)", "what_changes": "the atoms of that element that it already has", "here": 1}, {"series": "A metal's adatom takes a ligand from the terrace and desorbs (the metal and its face: Pt on Pt(111); the element that it takes: Br; the atoms of that element that it already has: 1; its other ligands, which are O atoms: 0)", "what_changes": "the atoms of that element on the cell's terrace", "here": 1}], "method": {"slab": "The slab was cut from the bulk crystal, with 4 atomic layers. The lowest 2 are held at the bulk's places. For this record DFT relaxed all but the 32 held atoms of the slab's 67 (Pt₆₅Br₂), in a periodic cell of 11.10 by 11.10 Å at 120° (1.07 nm²) that is 22.5 Å high.", "dft": "Plane-wave PAW DFT, with a cutoff of 570 eV (around which the plane waves fade out), a 3×3 mesh of k-points centred on Γ, Gaussian smearing of 0.2 eV and a dipole correction. Each gas is one molecule in a box, at the same cutoff. Structures were converged on r²SCAN+rVV10's own forces, to 0.03 eV/Å unless a doubt says otherwise, by our optimiser, in which a learned potential only chooses the next point. Each energy is then a single point with a search for lower electronic states, magnetic ones included. The values in rev-vdW-DF2 and RPBE are such single points on r²SCAN+rVV10's structures, and not those methods' own minima or saddles. RPBE has no dispersion term, so can put a state that dispersion binds, as it does a large adsorbed molecule, far too high.", "search": "Paths were searched with the potential PET-MAD (PET-MAD-S 1.6, learned from r²SCAN without spin), with D3(BJ) added. From 2 choices of reacting atoms it relaxed 95 poses with the bonds half made, tried to climb from 3 of them to saddles, and drove the bonds from 10 other starts, and found 11 paths, repeats included. The choices were of these sorts: with Br pulled along the terrace; with Br pulled off the terrace. 4 of the lowest paths were then tried in DFT. The record gives the lowest, preferring those without side reactions. Each saddle has a negative curvature in DFT, and was followed down on both sides. A lower path, or another reaction altogether, may exist. Beside those counts, a second search from 23 new starts, with another learned potential, offered DFT two further paths. The path that is given came from it. The path leaves out a move of over 1 Å on the terrace. So a learned potential tried 252 hops, turns and uptakes, in search of a whole route, with any minima that the terrace's symmetry or an exchange of like atoms relates taken as one. DFT sized 2 routes, by a few steps of relaxation at new minima, and across the proposed modes of new saddles.", "zero_point_terms": "They are harmonic, from the vibrations of 9 atoms at and around the reacting bonds, with all the others held.", "warnings": "The optimiser's points go through the program's interface for dynamics, which can warn of a trajectory's energy whenever the search jumps to an unrelated structure. A real change of electronic state at a given structure shows against its single point, and is then listed as a doubt."}, "known_errors": ["This sort of step hasn't been checked against measurements. In a related check of 14 measured bonds of H, O, Cl and I atoms to metals, r²SCAN+rVV10 overbound by a mean 12% (28% in the four with a halogen), where RPBE erred by 5%.", "In 25 such steps whose site and path were searched again, from other seeds and harder, the barrier moved by a mean 0.09 eV (16%). It fell by 0.1 to 0.2 eV in four, and rose by 0.1 to 0.5 eV in six. ", "Energies are electronic ones, extrapolated to no smearing, with no zero-point, thermal or entropy terms and no spin–orbit coupling. They hold for this slab and coverage, and the slab's size wasn't varied for this case.", "The adatom stands for one that a step edge, an ion or earlier etching has supplied, and the cost of making it isn't included. Real metals often etch through a thicker reacted layer, or as dimers and trimers, which weren't calculated."], "doubts": ["The leaving molecule has an open shell, for which semilocal DFT without spin–orbit coupling is less sure. That bears only on the energies to the gas.", "Some of these results are doubtful; see the notes after them."], "reacting_bonds": {"mechanism_searched": "The adatom binds one more Br, which may also stay bound to the terrace. The path ends at the adsorbed PtBr₂, if that has a minimum, and the desorption is then given only as an energy.", "bonds_to_form": ["Pt65–Br67"], "bonds_free_to_break_or_stay": ["Pt53–Br67", "Pt54–Br67", "Pt58–Br67"]}, "outcome": "One saddle was found on the path. The step's largest rise is from the path's end to the products apart. The barrier counts from before a move of 2.1 Å to the path's start, whose own saddle wasn't located. At the path's end the new ligand is on 1 terrace atom.", "values": [{"quantity": "barrier", "definition": "The energy of the saddle less that of the surface before the step. The path itself starts 0.19 eV above the latter, and no saddle between those two was converged.", "eV": {"r²SCAN+rVV10": 0.23, "rev-vdW-DF2": 0.14, "RPBE": 0.12}, "agreement": "The slab's 2 methods with dispersion span 0.09 eV, or 39% of r²SCAN+rVV10's value.", "zero_point_term_to_add_eV": {"r²SCAN+rVV10": -0.01}}, {"quantity": "reverse barrier", "definition": "The energy of the saddle less that of the path's end.", "eV": {"r²SCAN+rVV10": 0.33, "rev-vdW-DF2": 0.35, "RPBE": 0.4}, "agreement": "The slab's 2 methods with dispersion span 0.02 eV, or 6% of r²SCAN+rVV10's value.", "zero_point_term_to_add_eV": {"r²SCAN+rVV10": -0.01}}, {"quantity": "largest rise", "definition": "Each method's own largest rise from one state to a later one, between the reactants and the products, among the states that it calculated. In r²SCAN+rVV10 it's from the path's end to the products apart.", "eV": {"r²SCAN+rVV10": 3.99, "rev-vdW-DF2": 3.55, "RPBE": 1.97}, "agreement": "The slab's 2 methods with dispersion span 0.44 eV, or 11% of r²SCAN+rVV10's value.", "zero_point_term_to_add_eV": {"r²SCAN+rVV10": -0.02}}, {"quantity": "reaction energy", "definition": "The energy of the products apart less that of the surface before the step. It's negative where the step releases energy. The surface after was relaxed from this path's end, and may not be in its lowest form.", "eV": {"r²SCAN+rVV10": 3.89, "rev-vdW-DF2": 3.34, "RPBE": 1.68}, "agreement": "The slab's 2 methods with dispersion agree on the sign, and span 0.55 eV, or 14% of r²SCAN+rVV10's value. RPBE, without dispersion, has the same sign as r²SCAN+rVV10.", "zero_point_term_to_add_eV": {"r²SCAN+rVV10": -0.03}}, {"quantity": "reaction energy before anything leaves", "definition": "The energy of the path's end less that of the surface before the step. The path's end may not be the adsorbed product's lowest form.", "eV": {"r²SCAN+rVV10": -0.1, "rev-vdW-DF2": -0.2, "RPBE": -0.29}, "agreement": "The slab's 2 methods with dispersion agree on the sign, and span 0.10 eV. RPBE, without dispersion, has the same sign as r²SCAN+rVV10.", "zero_point_term_to_add_eV": {"r²SCAN+rVV10": 0.0}}, {"quantity": "desorption energy of what leaves", "definition": "The energy of the products apart less that of the path's end. It includes the surface's relaxation afterwards, and no barrier to it was searched for. The path's end may not be the adsorbed product's lowest form.", "eV": {"r²SCAN+rVV10": 3.99, "rev-vdW-DF2": 3.55, "RPBE": 1.97}, "agreement": "The slab's 2 methods with dispersion agree on the sign, and span 0.44 eV, or 11% of r²SCAN+rVV10's value. RPBE, without dispersion, has the same sign as r²SCAN+rVV10.", "zero_point_term_to_add_eV": {"r²SCAN+rVV10": -0.02}}], "rate_constants": {"about": "log₁₀ of rates in s⁻¹ over one saddle at one site, by harmonic transition-state theory. Each takes its method's energies, and r²SCAN+rVV10's quantum vibrations of the atoms that the zero-point terms cover, with those under 50 cm⁻¹ raised to that. The spread is that of the methods with dispersion. It isn't the whole error, since tunnelling, other paths, anharmonic motion and the other atoms' entropy are left out. None is given where a barrier is too low for the theory, or from a molecule that the method binds by under 3kT. They haven't been checked against measurements, and aren't rates of growth or etching.", "tables": [{"of": "From the surface before the step over the saddle. The products lie above this saddle, so the whole step can be far slower.", "rates": [{"celsius": 25, "log10_per_second": {"r²SCAN+rVV10": 8.9, "rev-vdW-DF2": 10.3, "RPBE": 10.7}, "spread_in_decades": 1.4}, {"celsius": 250, "log10_per_second": {"r²SCAN+rVV10": 10.5, "rev-vdW-DF2": 11.3, "RPBE": 11.6}, "spread_in_decades": 0.8}, {"celsius": 600, "log10_per_second": {"r²SCAN+rVV10": 11.4, "rev-vdW-DF2": 11.9, "RPBE": 12.0}, "spread_in_decades": 0.5}]}, {"of": "Backwards from the path's end over the saddle.", "rates": [{"celsius": 25, "log10_per_second": {"r²SCAN+rVV10": 6.9, "rev-vdW-DF2": 6.6, "RPBE": 5.6}, "spread_in_decades": 0.3}, {"celsius": 250, "log10_per_second": {"r²SCAN+rVV10": 9.3, "rev-vdW-DF2": 9.1, "RPBE": 8.5}, "spread_in_decades": 0.2}, {"celsius": 600, "log10_per_second": {"r²SCAN+rVV10": 10.5, "rev-vdW-DF2": 10.4, "RPBE": 10.1}, "spread_in_decades": 0.1}]}]}, "notes": ["A separate search found no form of the adsorbed product that lies more than 0.05 eV below the path's end in r²SCAN+rVV10."], "states": {"about": "All of these are r²SCAN+rVV10's, unless a key names another method. An atom's number is its place in the cell, and a bonded neighbour is any atom within about 1.3 times the sum of the covalent radii, which at a saddle can be a mere contact. Energies count from the surface before the step, with any arriving gas far away. An imaginary wavenumber is from DFT's curvature along a direction that the optimiser's model gave, so its size is a lower limit. Atoms' moments are Hirshfeld's. Where a molecule has no bound empty level, its LUMO is a state of its box. A d band's centre is taken from 10 eV below the Fermi level to 5 eV above. The dipole is the whole cell's, and is positive where its positive end is on top.", "in_order": [{"state": "the surface before the step", "is": "a minimum", "energy_eV": 0.0, "lengths_Å": {"Pt65–Br67": 4.95, "Pt53–Br67": 2.59, "Pt54–Br67": 2.58, "Pt58–Br67": 2.58}, "bonded_neighbours_Å": {"Pt53": "Br67 2.59, 9 Pt at 2.67 to 2.97", "Pt54": "Br67 2.58, 9 Pt at 2.68 to 2.96", "Pt58": "Br67 2.58, 9 Pt at 2.69 to 2.97", "Pt65": "Br66 2.46, Pt51 2.53, Pt56 2.54, Pt52 2.60", "Br67": "Pt54 2.58, Pt58 2.58, Pt53 2.59"}, "bader_charges_e": {"Pt53": 0.02, "Pt54": 0.02, "Pt58": 0.01, "Pt65": 0.07, "Br67": -0.16}, "work_function_eV": 5.37, "d_band_centres_from_the_fermi_level_eV": {"Pt53": -2.69, "Pt54": -2.71, "Pt58": -2.69, "Pt65": -2.13}, "dipole_e_Å": 0.26}, {"state": "the path's start", "is": "a minimum", "energy_eV": 0.19, "lengths_Å": {"Pt65–Br67": 3.49, "Pt53–Br67": 2.55, "Pt54–Br67": 4.28, "Pt58–Br67": 3.31}, "other_bonds_since_the_reactants": "Pt57–Br67 formed"}, {"state": "the saddle", "is": "a saddle", "energy_eV": 0.23, "lengths_Å": {"Pt65–Br67": 3.05, "Pt53–Br67": 2.51, "Pt54–Br67": 4.33, "Pt58–Br67": 3.57}, "angles_deg": {"Pt53–Br67–Pt65": 84, "Pt54–Br67–Pt65": 112, "Pt58–Br67–Pt65": 133}, "imaginary_wavenumber_per_cm": 60, "bonded_neighbours_Å": {"Pt53": "Br67 2.51, 9 Pt at 2.73 to 2.90", "Pt54": "9 Pt at 2.73 to 2.81", "Pt58": "9 Pt at 2.73 to 2.80", "Pt65": "Br66 2.49, Pt56 2.53, Pt51 2.55, Pt52 2.60", "Br67": "Pt53 2.51, Pt57 2.82"}, "bader_charges_e": {"Pt53": 0.04, "Pt54": -0.04, "Pt58": -0.04, "Pt65": 0.11, "Br67": -0.22}, "work_function_eV": 5.55, "dipole_e_Å": 0.16, "other_bonds_since_the_reactants": "Pt57–Br67 formed"}, {"state": "the path's end", "is": "a minimum", "energy_eV": -0.1, "lengths_Å": {"Pt65–Br67": 2.51, "Pt53–Br67": 2.55, "Pt54–Br67": 4.26, "Pt58–Br67": 4.24}, "bonded_neighbours_Å": {"Pt53": "Br67 2.55, 9 Pt at 2.78 to 2.88", "Pt54": "9 Pt at 2.77 to 2.79", "Pt58": "9 Pt at 2.75 to 2.80", "Pt65": "Br67 2.51, Br66 2.51, Pt56 2.54, Pt51 2.59, Pt52 2.59", "Br67": "Pt65 2.51, Pt53 2.55"}, "bader_charges_e": {"Pt53": 0.05, "Pt54": -0.04, "Pt58": -0.05, "Pt65": 0.16, "Br67": -0.19}, "work_function_eV": 5.61, "dipole_e_Å": 0.12}, {"state": "the surface after the step", "is": "a minimum", "bonded_neighbours_Å": {"Pt53": "9 Pt at 2.78 to 2.79", "Pt54": "9 Pt at 2.78 to 2.79", "Pt58": "9 Pt at 2.78 to 2.79"}, "bader_charges_e": {"Pt53": -0.05, "Pt54": -0.05, "Pt58": -0.05}, "work_function_eV": 5.82, "dipole_e_Å": 0.0}, {"state": "the leaving gas", "is": "a molecule of PtBr₂", "lengths_Å": {"Pt65–Br67": 2.28}, "bonded_neighbours_Å": {"Pt65": "Br67 2.28, Br66 2.28", "Br67": "Pt65 2.28"}, "bader_charges_e": {"Pt65": 0.37, "Br67": -0.18}, "moments_muB": {"molecule": 2.0, "Pt65": 1.1, "Br66": 0.45, "Br67": 0.45}, "homo_lumo_gap_eV": {"r²SCAN+rVV10": 1.39}}]}, "structures": {"about": "Positions in Å of the reacting groups and the atoms that hold them, with the vacuum along +z. The minima and saddles are r²SCAN+rVV10's. The slab is periodic in its plane, so two bonded atoms may be printed a cell apart.", "the path's start": "Pt51 2.77 1.48 12.73; Pt52 1.38 4.04 12.89; Pt53 2.74 6.48 12.84; Pt54 6.96 -0.76 12.81; Pt55 5.61 1.61 12.90; Pt56 4.29 4.04 12.66; Pt57 5.65 6.47 12.85; Pt58 4.19 8.88 12.76; Pt65 3.04 3.10 14.66; Br66 5.08 1.92 15.40; Br67 4.18 6.39 14.94", "the saddle": "Pt51 2.74 1.49 12.78; Pt52 1.35 4.03 12.87; Pt53 2.73 6.46 12.84; Pt54 6.94 -0.77 12.81; Pt55 5.59 1.59 12.90; Pt56 4.30 4.04 12.62; Pt57 5.62 6.46 12.83; Pt58 4.17 8.86 12.77; Pt65 3.06 3.20 14.65; Br66 5.09 1.97 15.38; Br67 3.89 6.11 15.04", "the path's end": "Pt51 2.74 1.53 12.81; Pt52 1.31 4.02 12.81; Pt53 2.78 6.41 12.91; Pt54 6.95 -0.79 12.81; Pt55 5.55 1.60 12.91; Pt56 4.32 4.10 12.66; Pt57 5.62 6.46 12.78; Pt58 4.17 8.83 12.80; Pt65 2.98 3.32 14.67; Br66 5.00 1.99 15.37; Br67 2.84 5.73 15.37"}, "notes_on_the_results": {"doubts": ["The program warned of the electronic state or energy of the surface before the step (unconfirmed nonmagnetic state).", "The program warned of the electronic state or energy of the path's start (unconfirmed nonmagnetic state).", "The program warned of the electronic state or energy of the saddle (unconfirmed nonmagnetic state).", "The program warned of the electronic state or energy of the path's end (unconfirmed nonmagnetic state).", "The program warned of the electronic state or energy of the surface after the step (unconfirmed nonmagnetic state)."]}, "run_times": ["search for an adatom's site with the learned potential PET-MAD and D3(BJ), 2 runs (67 atoms): 547 to 724 s each on 16 vCPUs (AMD EPYC).", "r²SCAN+rVV10 relaxation, with the learned potential PET-MAD choosing the steps, 8 runs (64 to 67 atoms): 117 to 486 s each on 16 vCPUs (AMD EPYC, AMD EPYC 9755, Intel Xeon, Intel Xeon 6975P-C).", "r²SCAN+rVV10 single point, with a search for lower electronic states, 10 runs (64 to 67 atoms): 1,106 to 6,787 s each on 16 vCPUs (AMD EPYC, AMD EPYC 9755, Intel Xeon).", "r²SCAN+rVV10 relaxations of a molecule in the DFT code, from several shapes and spins (3 atoms): 875 s on 8 vCPUs (AMD EPYC).", "search for the step's paths with the learned potential PET-MAD and D3(BJ) (67 atoms): 287 s on 16 vCPUs (AMD EPYC).", "starts for a second search with the learned potential PET-MAD and D3(BJ) (67 atoms): 179 s on 8 vCPUs (Intel Xeon).", "searches for saddles and their ends with a learned potential, and not DFT, 6 runs (67 atoms): 45 to 245 s each on one shared H100.", "single points on a second search's paths with the learned potential PET-MAD and D3(BJ) (67 atoms): 45 s on 4 vCPUs (Intel Xeon).", "r²SCAN+rVV10 search for saddles and their ends in the DFT code, with the learned potential PET-MAD choosing the steps (67 atoms): 1,309 s on 16 vCPUs (AMD EPYC).", "r²SCAN+rVV10 relaxation of a molecule in the DFT code, with the learned potential PET-MAD choosing the steps, 3 runs (3 atoms): 40 to 123 s each on 8 vCPUs (AMD EPYC, Intel Xeon).", "r²SCAN+rVV10 single point of a molecule in the DFT code, with a search for lower electronic states, 3 runs (3 atoms): 29 to 106 s each on 8 vCPUs (AMD EPYC, Intel Xeon).", "rev-vdW-DF2 single point of a molecule in the DFT code, with a search for lower electronic states (3 atoms): 58 s on 8 vCPUs (Intel Xeon).", "RPBE single point of a molecule in the DFT code, with a search for lower electronic states (3 atoms): 29 s on 8 vCPUs (Intel Xeon).", "rev-vdW-DF2 single point, with a search for lower electronic states, 2 runs (67 atoms): 353 to 783 s each on 16 vCPUs (AMD EPYC 9755, Intel Xeon).", "RPBE single point, with a search for lower electronic states, 2 runs (67 atoms): 281 to 778 s each on 16 vCPUs (AMD EPYC, AMD EPYC 9755).", "rev-vdW-DF2 single points on 3 structures in the DFT code, with a search for lower electronic states (67 atoms): 2,104 s on 16 vCPUs (AMD EPYC 9755).", "RPBE single points on 3 structures in the DFT code, with a search for lower electronic states (67 atoms): 3,136 s on 16 vCPUs (Intel Xeon).", "r²SCAN+rVV10 force constants by finite differences in the DFT code, 4 runs (64 to 67 atoms): 3,243 to 4,282 s each on 16 vCPUs (AMD EPYC 9755, Intel Xeon).", "r²SCAN+rVV10 force constants by finite differences in the DFT code (3 atoms): 249 s on 8 vCPUs (AMD EPYC 9755).", "relaxations with a learned potential, and not DFT (67 atoms): 1 s on one shared H100.", "r²SCAN+rVV10 rough relaxation of a proposed saddle across its mode in the DFT code, with the learned potential PET-MAD choosing the steps, 4 runs (67 atoms): 154 to 232 s each on 16 vCPUs (AMD EPYC 9755, Intel Xeon 6975P-C).", "r²SCAN+rVV10 rough relaxation of a proposed minimum in the DFT code, with the learned potential PET-MAD choosing the steps, 3 runs (67 atoms): 185 to 349 s each on 16 vCPUs (AMD EPYC 9755)."]}